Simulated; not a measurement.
{"formula": "CeCu2Si2", "space_group": "I4/mmm", "property": "the elastic constants, and the bulk, shear and Young's moduli", "method": {"name": "small strains, starting from the crystal as relaxed in r²SCAN+rVV10", "program": "our DFT code", "run_in": "r²SCAN+rVV10", "as_run": ["Our DFT code strained the relaxed crystal, in r²SCAN+rVV10."], "in_general": "The cell is strained slightly along each independent direction, its atoms are relaxed, and the elastic constants are read from the stresses, in the ground state's own method and magnetic order. The moduli are Hill's means for a dense polycrystal at 0 K. They say how a perfect crystal gives at first, and nothing of when it yields or breaks. Our DFT code, VASP or ABINIT gives the forces and stresses, and our own scripts fit the constants to them. Outside our DFT code they also relax the atoms, and they correct VASP's stress for its cutoff."}, "notes": ["Our DFT code strained the relaxed crystal, in r²SCAN+rVV10."], "values": {"bulk_modulus_in_GPa": 117, "shear_modulus_in_GPa": 80, "Young's_modulus_in_GPa": 195}, "structure": {"cell": {"a": 4.05, "c": 9.893}, "sites": [["Ce", "2a", 0, 0, 0], ["Cu", "4d", 0, 0.5, 0.25], ["Si", "4e", 0, 0, 0.3788]], "relaxed_in": "r²SCAN+rVV10", "starting_structure": "a measured one from the Crystallography Open Database"}, "notes_on_the_results": {"notes": ["Elastic constants in GPa (atoms relaxed under strains of about 2%, x along a and y in the plane of a and b, averaged over magnetic domains): C₁₁ = 222, C₁₂ = 49.2, C₁₃ = 77.9, C₃₃ = 203, C₄₄ = 93.8, C₆₆ = 70.7.", "A polycrystal, by Hill's mean: bulk modulus 117 GPa, shear modulus 79.9 GPa, Young's modulus 195 GPa, Poisson's ratio 0.22."]}, "run_times": {"this_calculation": ["Our DFT code, r²SCAN+rVV10 relaxation in a fixed cell for the elastic constants, 9 runs (10 atoms, 13×13×13 k-mesh, spin-polarised): from 3.4 min (3 steps) to 14 min (4 steps) on 16 vCPUs, summing to 72 min."]}}